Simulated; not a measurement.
{"formula": "Bi4Se3", "space_group": "R-3m", "property": "electron–phonon coupling and superconductivity", "method": {"name": "An attempt at harmonic phonons and their coupling to the electrons by linear response in PBEsol, with spin–orbit coupling, and then at the isotropic Eliashberg equations, with an assumed μ* of 0.13, the conventional value (arXiv:cond-mat/9604124), which we take at the phonons' root mean square energy", "program": "dft"}, "notes": ["The DFT code relaxed the crystal again in PBEsol, where its volume is 3.5% smaller and its cell's proportions change by 3%. Linear response gave its harmonic phonons and their coupling to the electrons, with spin–orbit coupling, on a mesh that stands for a supercell 16 Å wide. The electrons' smearing of 0.4 eV, with which the phonons were calculated, can hide a weak charge-density wave. For the sums over the Fermi surface, the phonons and their coupling were interpolated onto a much denser mesh.", "The second relaxation and the linear response have no dispersion forces.", "The second relaxation has no spin–orbit coupling.", "It's in PBEsol since the DFT code's linear response in r²SCAN doesn't take spin–orbit coupling."], "caution": "Some of these results are doubtful; see the notes after them.", "structure": {"cell": {"a": 4.269, "c": 40.779}, "sites": [["Bi", "6c", 0, 0, 0.1456], ["Bi", "6c", 0, 0, 0.2879], ["Se", "3a", 0, 0, 0], ["Se", "6c", 0, 0, 0.4156]], "relaxed_in": "r²SCAN+rVV10", "starting_structure": "a measured one from the Crystallography Open Database"}, "values": {"electron_phonon_coupling_lambda": null, "superconducting_temperature_K": null}, "ground_state": {"method": "r²SCAN+rVV10", "program": "dft", "energy_above_hull_meV_per_atom": 5, "magnetic_order": "none"}, "notes_on_the_results": {"notes": ["No value is given. It is a semimetal or a poor metal, with a plasma energy of 1.3 eV in PBEsol, whose few carriers depend too much on the functional and the mesh.", "The run's numbers follow all the same. They may be far off.", "Coupling: λ = 0.07, with 0.06 states per eV per atom at PBEsol's Fermi level. The phonons that couple have a logarithmic mean of 7.4 meV and a root mean square of 10.3 meV, so λ⟨ω²⟩ = 7 meV². That product goes inversely as the mass of the atoms that move, so it weighs light atoms most, and compares the strength of scattering only between crystals of like masses. The highest phonon is 19.0 meV.", "Phonons under 9.2 meV give half of λ. By wavevector, the 18% of the zone that couples most strongly gives half. The three lowest of the 21 branches give 30%. By the atoms that move, Bi gives 0.04 and Se gives 0.02.", "Transition: the isotropic Eliashberg equations give none down to 0.1 K with an assumed repulsion of μ* = 0.13, or even 0.10.", "The coupling makes the electrons 1 + λ = 1.07 times as heavy, and with that their heat capacity over the temperature is γ = 1.10 mJ/(mol K²) per formula unit. The bands alone give a plasma energy of E = 1.3 eV and a Fermi speed of v = 0.57 × 10⁶ m/s, in the mean over directions. With no isotropic transition, no gap, penetration depth or coherence length is given.", "With an eighth of the points on the mesh for the Fermi surface, λ comes out 5% higher. The density of states on the mesh for the Fermi surface is 11% below the converged one, so λ is probably about as much too low. The figure that is given for the states at the Fermi level is the converged one, and not the mesh's. The phonons' own mesh wasn't refined. At q = (0, 0, 1.5) and q = (0.5, 0, 0.5) in the reciprocal axes of the cell that is given, where a distortion would double the primitive cell, the phonons are merely interpolated, so an instability there could be missed. Plainly interpolated, some phonons would be imaginary, and only their correction on a finer mesh of k-points makes them real, so λ is rougher than usual.", "The remaining notes are on the crystal's structure and ground state.", "The ground state's bands, in r²SCAN+rVV10, touch or overlap only slightly, and that functional can close a real gap."], "on_the_method": {"known_error": "In our tests on 11 heavy superconductors it gave 0.4 to 3.4 times the measured transition temperatures, and typically 0.8 times. Those runs had passed the checks that this one failed."}}, "run_times": {"this_property": ["PBEsol single point (7 atoms, 64 k-points): 6 s on 4 vCPUs (AMD EPYC).", "PBEsol relaxation, 2 runs (7 atoms): 11 s (100 k-points, 7 steps) and 11 s (196 k-points, 6 steps) on 4 vCPUs (AMD EPYC).", "PBEsol relaxation (7 atoms, 432 k-points, 6 steps): 10 s on 16 vCPUs (AMD EPYC).", "PBEsol+SOC DFPT electron–phonon coupling with its ground state, Boltzmann resistivity and Eliashberg equations (7 atoms, 128 k-points, 16-point q-mesh, 3,456-point fine k- and q-mesh): 5.9 h on 60 vCPUs (Intel Xeon).", "Together these used 354 vCPU-hours."]}}